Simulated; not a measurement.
{"formula": "TlZnGaBr4", "space_group": "P2_1/m", "property": "orbital make-up of the electronic states", "method": {"name": "r²SCAN+rVV10, with Löwdin's projections of the states", "program": "our DFT code", "known_error": "In our tests on 61 crystals, our DFT code and VASP agreed within 0.05 eV on a centre and 1 point on a share nine times in ten, but another choice of orbitals often changes a share by 10 to 60% of itself, and typically moves a centre by 0.1 eV, or by 0.3 for an early metal's d and 0.7 for a metal's p."}, "notes": ["Our DFT code projects the states on free atoms' orbitals, made orthogonal by Löwdin's method, and our own script averages over energy, so counts and shares are approximate.", "A shell's centre is the mean energy of the middle 80% of its filled states, over all its element's atoms, and its marks are the means around their 10% and 90% points. Its count includes its share of the bonds, so a formally empty shell has one too.", "In our tests against measurement (in arXiv:1505.05245 and arXiv:2007.11150), r²SCAN put the d states of Zn and Cd 1.6 to 3.2 eV too high.", "Energies are from the valence-band top, and states are counted down to −17 eV. A shell may have gaps between its marks, so its centre is a mean and needn't be a level. Weight in a distant band can pull a mark far out, and the centre too.", "The shares of the highest filled and the lowest empty state are means over any states that are degenerate with them. Those within 0.3 eV can differ, since a flatter band nearby can outweigh that state.", "The rest of the states lies in shells that aren't named, such as most elements' outer s, or in no orbital, as between the atoms. Most metals' empty p shells aren't projected on, so their neighbours' counts and shares take in part of that weight.", "These states are calculated without spin–orbit coupling, which would split Br 4p and Tl 6p.", "The remaining notes are on the crystal's structure and ground state.", "Without spin–orbit coupling, the gap in r²SCAN+rVV10 of a halide of Tl or Pb is typically about 10% too narrow.", "With spin–orbit coupling a gap in r²SCAN+rVV10 is usually too narrow, so it needn't be nearer the real one than the gap without."], "values": {"filled_shells": {"Tl 6s": {"electrons_per_atom": 2.0, "centre_eV": -3.71, "lower_mark_eV": -5.1, "upper_mark_eV": -0.8}, "Tl 6p": {"electrons_per_atom": 0.8, "centre_eV": null, "lower_mark_eV": null, "upper_mark_eV": -1.3}, "Zn 3d": {"electrons_per_atom": 10.0, "centre_eV": -6.08, "lower_mark_eV": -6.2, "upper_mark_eV": -5.4}, "Ga 4s": {"electrons_per_atom": 2.0, "centre_eV": -2.83, "lower_mark_eV": -4.6, "upper_mark_eV": -0.2}, "Ga 4p": {"electrons_per_atom": 0.9, "centre_eV": null, "lower_mark_eV": null, "upper_mark_eV": -1.4}, "Br 4p": {"electrons_per_atom": 5.5, "centre_eV": -2.01, "lower_mark_eV": -4.3, "upper_mark_eV": -0.8}}, "shares_within_0.3_eV_of_the_valence_band_top_percent": {"Br 4p": 61, "Ga 4s": 32, "Tl 6s": 3, "Tl 6p": 1, "Zn 3d": 1, "Ga 4p": 1, "the rest": 1}, "shares_within_0.3_eV_of_the_conduction_band_bottom_percent": {"Tl 6p": 38, "Ga 4p": 37, "Br 4p": 7, "the rest": 18}, "shares_of_the_highest_filled_state_percent": {"Br 4p": 60, "Ga 4s": 33, "Tl 6s": 4, "Tl 6p": 1, "the rest": 1}, "shares_of_the_lowest_empty_state_percent": {"Tl 6p": 38, "Ga 4p": 32, "Br 4p": 6, "Ga 4s": 1, "the rest": 24}}, "structure": {"cell": {"a": 6.919, "b": 7.279, "c": 9.013, "beta": 108.9}, "sites": [["Tl", "2e", 0.2586, 0.25, 0.0678], ["Zn", "2e", 0.7893, 0.25, 0.6964], ["Ga", "2e", 0.2278, 0.25, 0.5471], ["Br", "2e", 0.585, 0.25, 0.4249], ["Br", "2e", 0.5811, 0.25, 0.8632], ["Br", "4f", -0.0168, 0.0089, 0.2449]], "relaxed_in": "r²SCAN+rVV10", "starting_structure": "a calculated one from the Alexandria database"}, "ground_state": {"method": "r²SCAN+rVV10", "program": "our DFT code", "energy_above_hull_meV_per_atom": 62, "magnetic_order": "none"}, "notes_on_the_results": {"notes": ["Part of Tl 6p lies far down, among the s bands, which pull its lower mark down to −14.5 eV, and can pull its centre too, which comes out at −4.72 eV, so neither is given as a value.", "Part of Ga 4p lies far down, among the s bands, which pull its lower mark down to −14.4 eV, and can pull its centre too, which comes out at −4.07 eV, so neither is given as a value."]}, "run_times": {"this_property": ["Our DFT code, r²SCAN+rVV10 single point with density of states (14 atoms, 48 k-points, 504-point k-mesh for the density of states): 50 s on 16 vCPUs (Intel Xeon)."]}}